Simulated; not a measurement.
{"material": "amorphous Tm₀.₆Al₀.₄O₁.₅ on GaN", "family": "amorphous insulators on GaN and silicon carbide", "design": {"channel": "GaN", "host": "Tm", "guest": "Al", "share": 0.4, "nitrogen": 0}, "what": "one periodic stack of amorphous Tm₀.₆Al₀.₄O₁.₅ and GaN(0001), with two interfaces", "formula": "Al18Ga120Tm26H18N120O75", "method": "Quenched from the melt with the learned potential PET-MAD, and partly relaxed in r²SCAN (our DFT code) with the channel's inner planes held. The barriers use this stack's line-up, HSE06 edges for the channel, and dielectric-dependent PBE0 edges for the vibrating glass. The channel is two mirrored halves, whose backs are capped with hydrogen and face each other across a gap.", "check_against_measurements": {"summary": "Barriers for holes were compared with 18 photoemission values from three groups, mostly of simple oxides on GaN. A change of insulator within one group's values was 0.63 eV off, against 1.03 eV for predicting no change, but among the metal oxides alone it was hardly better than predicting no change. Barriers for electrons failed the same check (1.6 eV off, no better than no change), and oxynitrides, the interface's own dipole and the other properties are unchecked.", "properties": {"barrier for holes": {"bar": "missed, with an error in a change of 0.63 eV, where 0.5 was allowed and predicting no change gives 1.03", "least_change_taken_as_resolved": "0.65 eV"}}, "failed": {"barrier for electrons": "an error in a change of 1.63 eV, against a bar of 0.50 and 1.60 for predicting no change"}}, "known_limit": "Against 12 measured cases on GaN and SiC, ten of this method's conduction edges were within about 0.8 eV, as often high as low. MgO's was about 3 eV too low, and that of an oxide of Al and Ti 1.5 eV too high. So a change in the barrier for electrons between insulators was no better than predicting none. Where our DFT code holds a lanthanide's 4f shell in the core, it uses pslibrary's PAW files with an added f projector. That projector was set by agreement with VASP, so a repeat in VASP isn't wholly independent.", "caveats": ["The learned potential treated Tm as Lu. DFT has Tm with its 4f shell in the core, so the edges leave out any 4f levels.", "By our own rule, a cell is partly crystallised if its cations' strongest Bragg peak is over half a perfect crystal's. Glassy ones have 0.15 to 0.4 of it, and some lie between.", "The hybrid's gaps of these glasses can miss those of real films by about 2 eV either way. Silica's is 9.9 eV against a measured 8.9 (Afanas'ev and Stesmans, 2000), and MgO's barriers on GaN are 2.3 eV for holes and 0.1 for electrons, against a measured 1.2 and 2.8 (Supardan and colleagues, 2019)."], "quench_ps": 13.8, "partly_crystallised": false, "strongest_bragg_peak_of_the_cations": 0.229, "barriers_ev": {"electrons": 1.272, "holes": 1.844}, "r2scan_gap_at_one_k_point_ev": 2.415, "largest_force_left_ev_angstrom": 0.067, "structure_from_learned_potential": {"lattice_angstrom": [[9.567, 5.524, 0.0], [-9.567, 5.524, 0.0], [0.0, 0.0, 44.595]], "sites_fractional": [["Ga", 0.0081, 0.5046, 0.6304], ["Ga", 0.1698, 0.8341, 0.6275], ["Ga", 0.0036, 0.0053, 0.6298], ["Ga", 0.1681, 0.3341, 0.6301], ["Ga", 0.3374, 0.6702, 0.6286], ["Ga", 0.3374, 0.1652, 0.6262], ["Ga", 0.4968, 0.4986, 0.6331], ["Ga", 0.6693, 0.8335, 0.6288], ["Ga", 0.5061, 0.005, 0.628], ["Ga", 0.6739, 0.336, 0.6287], ["Ga", 0.8359, 0.6717, 0.6309], ["Ga", 0.8404, 0.1722, 0.6274], ["N", 0.1712, 0.6683, 0.6142], ["N", 0.338, 0.9982, 0.6131], ["N", 0.1694, 0.1684, 0.6147], ["N", 0.3348, 0.5012, 0.616], ["N", 0.5044, 0.8357, 0.6143], ["N", 0.506, 0.3379, 0.6156], ["N", 0.6649, 0.6635, 0.6163], ["N", 0.8361, 0.001, 0.6151], ["N", 0.6725, 0.1708, 0.614], ["N", 0.8396, 0.5059, 0.6161], ["N", 0.0013, 0.8375, 0.6153], ["N", 0.0059, 0.3393, 0.6142], ["Ga", 0.1671, 0.6663, 0.5707], ["Ga", 0.334, 0.9993, 0.57], ["Ga", 0.1664, 0.1669, 0.5709], ["Ga", 0.3339, 0.4999, 0.5717], ["Ga", 0.5004, 0.8335, 0.5708], ["Ga", 0.5015, 0.3351, 0.5713], ["Ga", 0.6659, 0.6653, 0.5718], ["Ga", 0.8337, 0.9998, 0.5709], ["Ga", 0.6673, 0.1673, 0.5705], ["Ga", 0.8347, 0.5012, 0.5717], ["Ga", 0.9997, 0.8338, 0.5712], ["Ga", 0.0014, 0.335, 0.5708], ["N", 0.0, 0.5, 0.5566], ["N", 0.1667, 0.8333, 0.5566], ["N", 0.0, 0.0, 0.5566], ["N", 0.1667, 0.3333, 0.5566], ["N", 0.3333, 0.6667, 0.5566], ["N", 0.3333, 0.1667, 0.5566], ["N", 0.5, 0.5, 0.5566], ["N", 0.6667, 0.8333, 0.5566], ["N", 0.5, 0.0, 0.5566], ["N", 0.6667, 0.3333, 0.5566], ["N", 0.8333, 0.6667, 0.5566], ["N", 0.8333, 0.1667, 0.5566], ["Ga", 0.0, 0.5, 0.5127], ["Ga", 0.1667, 0.8333, 0.5127], ["Ga", 0.0, 0.0, 0.5127], ["Ga", 0.1667, 0.3333, 0.5127], ["Ga", 0.3333, 0.6667, 0.5127], ["Ga", 0.3333, 0.1667, 0.5127], ["Ga", 0.5, 0.5, 0.5127], ["Ga", 0.6667, 0.8333, 0.5127], ["Ga", 0.5, 0.0, 0.5127], ["Ga", 0.6667, 0.3333, 0.5127], ["Ga", 0.8333, 0.6667, 0.5127], ["Ga", 0.8333, 0.1667, 0.5127], ["N", 0.1667, 0.6667, 0.4983], ["N", 0.3333, 1.0, 0.4983], ["N", 0.1667, 0.1667, 0.4983], ["N", 0.3333, 0.5, 0.4983], ["N", 0.5, 0.8333, 0.4983], ["N", 0.5, 0.3333, 0.4983], ["N", 0.6667, 0.6667, 0.4983], ["N", 0.8333, 1.0, 0.4983], ["N", 0.6667, 0.1667, 0.4983], ["N", 0.8333, 0.5, 0.4983], ["N", 0.0, 0.8333, 0.4983], ["N", 1.0, 0.3333, 0.4983], ["Ga", 0.1667, 0.6667, 0.4544], ["Ga", 0.3333, 1.0, 0.4544], ["Ga", 0.1667, 0.1667, 0.4544], ["Ga", 0.3333, 0.5, 0.4544], ["Ga", 0.5, 0.8333, 0.4544], ["Ga", 0.5, 0.3333, 0.4544], ["Ga", 0.6667, 0.6667, 0.4544], ["Ga", 0.8333, 1.0, 0.4544], ["Ga", 0.6667, 0.1667, 0.4544], ["Ga", 0.8333, 0.5, 0.4544], ["Ga", 0.0, 0.8333, 0.4544], ["Ga", 1.0, 0.3333, 0.4544], ["N", 0.0, 0.5, 0.4401], ["N", 0.1667, 0.8333, 0.4401], ["N", 0.0, 0.0, 0.4401], ["N", 0.1667, 0.3333, 0.4401], ["N", 0.3333, 0.6667, 0.4401], ["N", 0.3333, 0.1667, 0.4401], ["N", 0.5, 0.5, 0.4401], ["N", 0.6667, 0.8333, 0.4401], ["N", 0.5, 0.0, 0.4401], ["N", 0.6667, 0.3333, 0.4401], ["N", 0.8333, 0.6667, 0.4401], ["N", 0.8333, 0.1667, 0.4401], ["Ga", 0.0, 0.5, 0.3962], ["Ga", 0.1667, 0.8333, 0.3962], ["Ga", 0.0, 0.0, 0.3962], ["Ga", 0.1667, 0.3333, 0.3962], ["Ga", 0.3333, 0.6667, 0.3962], ["Ga", 0.3333, 0.1667, 0.3962], ["Ga", 0.5, 0.5, 0.3962], ["Ga", 0.6667, 0.8333, 0.3962], ["Ga", 0.5, 0.0, 0.3962], ["Ga", 0.6667, 0.3333, 0.3962], ["Ga", 0.8333, 0.6667, 0.3962], ["Ga", 0.8333, 0.1667, 0.3962], ["N", 0.1667, 0.6667, 0.3819], ["N", 0.3333, 1.0, 0.3819], ["N", 0.1667, 0.1667, 0.3819], ["N", 0.3333, 0.5, 0.3819], ["N", 0.5, 0.8333, 0.3819], ["N", 0.5, 0.3333, 0.3819], ["N", 0.6667, 0.6667, 0.3819], ["N", 0.8333, 1.0, 0.3819], ["N", 0.6667, 0.1667, 0.3819], ["N", 0.8333, 0.5, 0.3819], ["N", 0.0, 0.8333, 0.3819], ["N", 1.0, 0.3333, 0.3819], ["H", 0.3333, 1.0, 0.359], ["H", 0.1667, 0.1667, 0.359], ["H", 0.3333, 0.5, 0.359], ["H", 0.5, 0.8333, 0.359], ["H", 0.6667, 0.6667, 0.359], ["H", 0.6667, 0.1667, 0.359], ["H", 0.8333, 0.5, 0.359], ["H", 0.0, 0.8333, 0.359], ["H", 1.0, 0.3333, 0.359], ["Ga", 0.9949, 0.497, 0.9993], ["Ga", 0.1652, 0.8341, 0.9989], ["Ga", 0.0008, 0.9992, 0.999], ["Ga", 0.1581, 0.3312, 0.998], ["Ga", 0.3347, 0.6683, 0.9976], ["Ga", 0.3312, 0.1681, 0.0023], ["Ga", 0.4932, 0.4943, 0.001], ["Ga", 0.6668, 0.8328, 0.0024], ["Ga", 0.4969, 0.0012, 0.0013], ["Ga", 0.6656, 0.3312, 0.0022], ["Ga", 0.8308, 0.6615, 0.0016], ["Ga", 0.8304, 0.1675, 0.9981], ["N", 0.1663, 0.6653, 0.0121], ["N", 0.3299, 0.9992, 0.015], ["N", 0.1632, 0.1686, 0.0143], ["N", 0.328, 0.4995, 0.013], ["N", 0.4973, 0.8318, 0.0144], ["N", 0.4997, 0.3337, 0.0158], ["N", 0.662, 0.6629, 0.0146], ["N", 0.834, 0.0018, 0.0136], ["N", 0.6654, 0.1644, 0.015], ["N", 0.8323, 0.497, 0.0158], ["N", 0.9975, 0.8311, 0.0141], ["N", 0.9946, 0.3319, 0.0142], ["Ga", 0.1668, 0.6664, 0.0572], ["Ga", 0.3327, 0.9995, 0.0585], ["Ga", 0.1658, 0.1673, 0.058], ["Ga", 0.332, 0.4999, 0.0575], ["Ga", 0.499, 0.8326, 0.0583], ["Ga", 0.5003, 0.3336, 0.059], ["Ga", 0.6661, 0.6658, 0.0585], ["Ga", 0.8344, 0.0014, 0.0578], ["Ga", 0.6673, 0.1663, 0.0584], ["Ga", 0.8338, 0.4996, 0.0589], ["Ga", 0.0002, 0.8336, 0.058], ["Ga", 0.9993, 0.333, 0.0577], ["N", 0.0, 0.5, 0.0726], ["N", 0.1667, 0.8333, 0.0726], ["N", 0.0, 0.0, 0.0726], ["N", 0.1667, 0.3333, 0.0726], ["N", 0.3333, 0.6667, 0.0726], ["N", 0.3333, 0.1667, 0.0726], ["N", 0.5, 0.5, 0.0726], ["N", 0.6667, 0.8333, 0.0726], ["N", 0.5, 0.0, 0.0726], ["N", 0.6667, 0.3333, 0.0726], ["N", 0.8333, 0.6667, 0.0726], ["N", 0.8333, 0.1667, 0.0726], ["Ga", 0.0, 0.5, 0.1165], ["Ga", 0.1667, 0.8333, 0.1165], ["Ga", 0.0, 0.0, 0.1165], ["Ga", 0.1667, 0.3333, 0.1165], ["Ga", 0.3333, 0.6667, 0.1165], ["Ga", 0.3333, 0.1667, 0.1165], ["Ga", 0.5, 0.5, 0.1165], ["Ga", 0.6667, 0.8333, 0.1165], ["Ga", 0.5, 0.0, 0.1165], ["Ga", 0.6667, 0.3333, 0.1165], ["Ga", 0.8333, 0.6667, 0.1165], ["Ga", 0.8333, 0.1667, 0.1165], ["N", 0.1667, 0.6667, 0.1308], ["N", 0.3333, 1.0, 0.1308], ["N", 0.1667, 0.1667, 0.1308], ["N", 0.3333, 0.5, 0.1308], ["N", 0.5, 0.8333, 0.1308], ["N", 0.5, 0.3333, 0.1308], ["N", 0.6667, 0.6667, 0.1308], ["N", 0.8333, 1.0, 0.1308], ["N", 0.6667, 0.1667, 0.1308], ["N", 0.8333, 0.5, 0.1308], ["N", 0.0, 0.8333, 0.1308], ["N", 1.0, 0.3333, 0.1308], ["Ga", 0.1667, 0.6667, 0.1747], ["Ga", 0.3333, 1.0, 0.1747], ["Ga", 0.1667, 0.1667, 0.1747], ["Ga", 0.3333, 0.5, 0.1747], ["Ga", 0.5, 0.8333, 0.1747], ["Ga", 0.5, 0.3333, 0.1747], ["Ga", 0.6667, 0.6667, 0.1747], ["Ga", 0.8333, 1.0, 0.1747], ["Ga", 0.6667, 0.1667, 0.1747], ["Ga", 0.8333, 0.5, 0.1747], ["Ga", 0.0, 0.8333, 0.1747], ["Ga", 1.0, 0.3333, 0.1747], ["N", 0.0, 0.5, 0.1891], ["N", 0.1667, 0.8333, 0.1891], ["N", 0.0, 0.0, 0.1891], ["N", 0.1667, 0.3333, 0.1891], ["N", 0.3333, 0.6667, 0.1891], ["N", 0.3333, 0.1667, 0.1891], ["N", 0.5, 0.5, 0.1891], ["N", 0.6667, 0.8333, 0.1891], ["N", 0.5, 0.0, 0.1891], ["N", 0.6667, 0.3333, 0.1891], ["N", 0.8333, 0.6667, 0.1891], ["N", 0.8333, 0.1667, 0.1891], ["Ga", 0.0, 0.5, 0.233], ["Ga", 0.1667, 0.8333, 0.233], ["Ga", 0.0, 0.0, 0.233], ["Ga", 0.1667, 0.3333, 0.233], ["Ga", 0.3333, 0.6667, 0.233], ["Ga", 0.3333, 0.1667, 0.233], ["Ga", 0.5, 0.5, 0.233], ["Ga", 0.6667, 0.8333, 0.233], ["Ga", 0.5, 0.0, 0.233], ["Ga", 0.6667, 0.3333, 0.233], ["Ga", 0.8333, 0.6667, 0.233], ["Ga", 0.8333, 0.1667, 0.233], ["N", 0.1667, 0.6667, 0.2473], ["N", 0.3333, 1.0, 0.2473], ["N", 0.1667, 0.1667, 0.2473], ["N", 0.3333, 0.5, 0.2473], ["N", 0.5, 0.8333, 0.2473], ["N", 0.5, 0.3333, 0.2473], ["N", 0.6667, 0.6667, 0.2473], ["N", 0.8333, 1.0, 0.2473], ["N", 0.6667, 0.1667, 0.2473], ["N", 0.8333, 0.5, 0.2473], ["N", 0.0, 0.8333, 0.2473], ["N", 1.0, 0.3333, 0.2473], ["H", 0.3333, 1.0, 0.2702], ["H", 0.1667, 0.1667, 0.2702], ["H", 0.3333, 0.5, 0.2702], ["H", 0.5, 0.8333, 0.2702], ["H", 0.6667, 0.6667, 0.2702], ["H", 0.6667, 0.1667, 0.2702], ["H", 0.8333, 0.5, 0.2702], ["H", 0.0, 0.8333, 0.2702], ["H", 1.0, 0.3333, 0.2702], ["O", 0.6614, 0.8275, 0.9603], ["Tm", 0.0297, 0.4465, 0.7508], ["Tm", 0.059, 0.7827, 0.7644], ["Tm", 0.2008, 0.0223, 0.9319], ["Tm", 0.1839, 0.9973, 0.6933], ["O", 0.5437, 0.0057, 0.6689], ["O", 0.5127, 0.9797, 0.8239], ["O", 0.6956, 0.2574, 0.8031], ["Tm", 0.9456, 0.7876, 0.8828], ["O", 0.4935, 0.874, 0.7215], ["O", 0.0268, 0.5315, 0.6716], ["Al", 0.516, 0.8452, 0.6825], ["O", 0.0138, 0.0022, 0.958], ["O", 0.2446, 0.5717, 0.7318], ["Tm", 0.6361, 0.148, 0.9248], ["Al", 0.6171, 0.5522, 0.7505], ["Al", 0.6304, 0.0675, 0.7916], ["O", 0.6711, 0.7245, 0.7377], ["O", 0.0176, 0.6302, 0.7297], ["Tm", 0.1059, 0.2014, 0.8793], ["O", 0.0168, 0.9126, 0.73], ["O", 0.4721, 0.4686, 0.9585], ["O", 0.8345, 0.1789, 0.9561], ["O", 0.3447, 0.185, 0.9616], ["O", 0.7377, 0.1516, 0.7578], ["Al", 0.031, 0.1849, 0.8032], ["O", 0.8345, 0.6842, 0.6727], ["O", 0.1752, 0.8606, 0.8967], ["O", 0.514, 0.5938, 0.8916], ["O", 0.827, 0.0355, 0.7151], ["O", 0.4597, 0.4639, 0.6744], ["Tm", 0.3991, 0.4413, 0.8015], ["O", 0.3593, 0.6977, 0.6707], ["Al", 0.8525, 0.2841, 0.8172], ["O", 0.2773, 0.5277, 0.8186], ["O", 0.9691, 0.5501, 0.7889], ["O", 0.8402, 0.3575, 0.7253], ["O", 0.2735, 0.7281, 0.8584], ["Tm", 0.6541, 0.6438, 0.9361], ["O", 0.6485, 0.9155, 0.7769], ["Al", 0.4996, 0.3171, 0.9431], ["O", 0.9678, 0.4894, 0.9575], ["Tm", 0.2867, 0.4161, 0.7082], ["Al", 0.786, 0.3534, 0.8741], ["Al", 0.526, 0.8564, 0.9452], ["O", 0.6603, 0.461, 0.7247], ["O", 0.2566, 0.8977, 0.7273], ["O", 0.6251, 0.8569, 0.8531], ["O", 0.7756, 0.8066, 0.9041], ["Tm", 0.8609, 0.0092, 0.9291], ["O", 0.5072, 0.9926, 0.9603], ["O", 0.0681, 0.1082, 0.8345], ["Tm", 0.7655, 0.8431, 0.8071], ["Tm", 0.4942, 0.3612, 0.8786], ["O", 0.7677, 0.7234, 0.8474], ["O", 0.1674, 0.8324, 0.6684], ["O", 0.4697, 0.0404, 0.7733], ["Al", 0.4334, 0.991, 0.7351], ["O", 0.1495, 0.3138, 0.6712], ["O", 0.6575, 0.8272, 0.671], ["O", 0.5457, 0.674, 0.8003], ["O", 0.4335, 0.4957, 0.7513], ["Al", 0.6498, 0.0292, 0.8518], ["Tm", 0.1935, 0.6962, 0.6987], ["Al", 0.2058, 0.8401, 0.859], ["Tm", 0.4801, 0.7142, 0.7542], ["O", 0.9225, 0.3982, 0.8476], ["O", 0.6213, 0.9488, 0.9133], ["O", 0.2689, 0.7765, 0.7968], ["O", 0.1344, 0.3517, 0.9577], ["O", 0.3703, 0.2849, 0.8361], ["O", 0.0442, 0.0095, 0.8984], ["Tm", 0.3027, 0.48, 0.9277], ["Tm", 0.8531, 0.5203, 0.6955], ["O", 0.1286, 0.4908, 0.9116], ["O", 0.6535, 0.3216, 0.9605], ["O", 0.2138, 0.0113, 0.7861], ["O", 0.9246, 0.6306, 0.9117], ["O", 0.5351, 0.1629, 0.7216], ["Tm", 0.137, 0.1169, 0.7509], ["Tm", 0.7141, 0.1647, 0.6986], ["O", 0.0049, 0.0215, 0.6735], ["O", 0.9301, 0.0474, 0.7776], ["O", 0.1723, 0.8432, 0.9578], ["O", 0.0033, 0.3262, 0.7961], ["Al", 0.7963, 0.0341, 0.7534], ["O", 0.7991, 0.6191, 0.9618], ["Tm", 0.4943, 0.3038, 0.6926], ["O", 0.0719, 0.2618, 0.7269], ["Al", 0.807, 0.4862, 0.9372], ["O", 0.6329, 0.472, 0.7842], ["O", 0.956, 0.2047, 0.9058], ["O", 0.8766, 0.7531, 0.7889], ["Al", 0.9956, 0.1748, 0.69], ["O", 0.2057, 0.2458, 0.79], ["Al", 0.3412, 0.9596, 0.8028], ["Tm", 0.6689, 0.3108, 0.7575], ["O", 0.7006, 0.4364, 0.8581], ["O", 0.2802, 0.9978, 0.838], ["O", 0.4649, 0.1945, 0.9117], ["Al", 0.9815, 0.343, 0.9335], ["O", 0.8691, 0.1903, 0.6682], ["O", 0.8236, 0.3569, 0.9131], ["O", 0.6748, 0.1674, 0.8738], ["O", 0.6873, 0.3298, 0.671], ["Al", 0.6544, 0.7394, 0.8742], ["Tm", 0.4242, 0.7447, 0.8274], ["Tm", 0.82, 0.8355, 0.7007], ["O", 0.6372, 0.4564, 0.9185], ["Al", 0.2332, 0.1239, 0.8199], ["O", 0.3679, 0.6927, 0.9532], ["Tm", 0.1252, 0.6764, 0.926], ["Tm", 0.8106, 0.5723, 0.8185], ["O", 0.296, 0.2181, 0.7191], ["Tm", 0.1101, 0.5729, 0.8262], ["O", 0.2944, 0.3137, 0.9015], ["O", 0.7907, 0.1015, 0.824], ["O", 0.0312, 0.7201, 0.8447], ["O", 0.3484, 0.14, 0.666]]}, "structure_after_r2scan": {"lattice_angstrom": [[9.567, 5.524, 0.0], [-9.567, 5.524, 0.0], [0.0, 0.0, 44.595]], "sites_fractional": [["Ga", 0.0069, 0.5041, 0.6304], ["Ga", 0.1691, 0.834, 0.6272], ["Ga", 0.0019, 0.0045, 0.6297], ["Ga", 0.1667, 0.333, 0.6297], ["Ga", 0.336, 0.6693, 0.6285], ["Ga", 0.3362, 0.1646, 0.6261], ["Ga", 0.4948, 0.498, 0.6329], ["Ga", 0.6678, 0.8328, 0.6288], ["Ga", 0.5049, 0.0043, 0.6281], ["Ga", 0.6723, 0.335, 0.629], ["Ga", 0.8348, 0.6713, 0.6308], ["Ga", 0.8385, 0.1718, 0.6277], ["N", 0.1704, 0.668, 0.6141], ["N", 0.3376, 0.9982, 0.613], ["N", 0.1681, 0.1674, 0.6145], ["N", 0.3333, 0.5006, 0.6158], ["N", 0.5031, 0.8351, 0.6143], ["N", 0.5048, 0.3375, 0.6155], ["N", 0.6638, 0.6633, 0.6163], ["N", 0.8347, 0.0007, 0.6151], ["N", 0.6712, 0.1701, 0.6141], ["N", 0.8383, 0.5051, 0.6161], ["N", 0.0004, 0.8372, 0.6152], ["N", 0.0042, 0.3384, 0.6142], ["Ga", 0.167, 0.6663, 0.5708], ["Ga", 0.3341, 0.9993, 0.5701], ["Ga", 0.1662, 0.1667, 0.5709], ["Ga", 0.3336, 0.4999, 0.5716], ["Ga", 0.5003, 0.8335, 0.5708], ["Ga", 0.5015, 0.3352, 0.5715], ["Ga", 0.6657, 0.6653, 0.5719], ["Ga", 0.8335, 0.9998, 0.5711], ["Ga", 0.6671, 0.1673, 0.5706], ["Ga", 0.8345, 0.5011, 0.5718], ["Ga", 0.9995, 0.8339, 0.5713], ["Ga", 0.0011, 0.3349, 0.571], ["N", 0.0, 0.5, 0.5566], ["N", 0.1667, 0.8333, 0.5566], ["N", 0.0, 0.0, 0.5566], ["N", 0.1667, 0.3333, 0.5566], ["N", 0.3333, 0.6667, 0.5566], ["N", 0.3333, 0.1667, 0.5566], ["N", 0.5, 0.5, 0.5566], ["N", 0.6667, 0.8333, 0.5566], ["N", 0.5, 0.0, 0.5566], ["N", 0.6667, 0.3333, 0.5566], ["N", 0.8333, 0.6667, 0.5566], ["N", 0.8333, 0.1667, 0.5566], ["Ga", 0.0, 0.5, 0.5127], ["Ga", 0.1667, 0.8333, 0.5127], ["Ga", 0.0, 0.0, 0.5127], ["Ga", 0.1667, 0.3333, 0.5127], ["Ga", 0.3333, 0.6667, 0.5127], ["Ga", 0.3333, 0.1667, 0.5127], ["Ga", 0.5, 0.5, 0.5127], ["Ga", 0.6667, 0.8333, 0.5127], ["Ga", 0.5, 0.0, 0.5127], ["Ga", 0.6667, 0.3333, 0.5127], ["Ga", 0.8333, 0.6667, 0.5127], ["Ga", 0.8333, 0.1667, 0.5127], ["N", 0.1667, 0.6667, 0.4983], ["N", 0.3333, 1.0, 0.4983], ["N", 0.1667, 0.1667, 0.4983], ["N", 0.3333, 0.5, 0.4983], ["N", 0.5, 0.8333, 0.4983], ["N", 0.5, 0.3333, 0.4983], ["N", 0.6667, 0.6667, 0.4983], ["N", 0.8333, 1.0, 0.4983], ["N", 0.6667, 0.1667, 0.4983], ["N", 0.8333, 0.5, 0.4983], ["N", 0.0, 0.8333, 0.4983], ["N", 1.0, 0.3333, 0.4983], ["Ga", 0.1667, 0.6667, 0.4544], ["Ga", 0.3333, 1.0, 0.4544], ["Ga", 0.1667, 0.1667, 0.4544], ["Ga", 0.3333, 0.5, 0.4544], ["Ga", 0.5, 0.8333, 0.4544], ["Ga", 0.5, 0.3333, 0.4544], ["Ga", 0.6667, 0.6667, 0.4544], ["Ga", 0.8333, 1.0, 0.4544], ["Ga", 0.6667, 0.1667, 0.4544], ["Ga", 0.8333, 0.5, 0.4544], ["Ga", 0.0, 0.8333, 0.4544], ["Ga", 1.0, 0.3333, 0.4544], ["N", 0.0, 0.5, 0.4401], ["N", 0.1667, 0.8333, 0.4401], ["N", 0.0, 0.0, 0.4401], ["N", 0.1667, 0.3333, 0.4401], ["N", 0.3333, 0.6667, 0.4401], ["N", 0.3333, 0.1667, 0.4401], ["N", 0.5, 0.5, 0.4401], ["N", 0.6667, 0.8333, 0.4401], ["N", 0.5, 0.0, 0.4401], ["N", 0.6667, 0.3333, 0.4401], ["N", 0.8333, 0.6667, 0.4401], ["N", 0.8333, 0.1667, 0.4401], ["Ga", 0.0, 0.5, 0.3962], ["Ga", 0.1667, 0.8333, 0.3962], ["Ga", 0.0, 0.0, 0.3962], ["Ga", 0.1667, 0.3333, 0.3962], ["Ga", 0.3333, 0.6667, 0.3962], ["Ga", 0.3333, 0.1667, 0.3962], ["Ga", 0.5, 0.5, 0.3962], ["Ga", 0.6667, 0.8333, 0.3962], ["Ga", 0.5, 0.0, 0.3962], ["Ga", 0.6667, 0.3333, 0.3962], ["Ga", 0.8333, 0.6667, 0.3962], ["Ga", 0.8333, 0.1667, 0.3962], ["N", 0.1667, 0.6667, 0.3819], ["N", 0.3333, 1.0, 0.3819], ["N", 0.1667, 0.1667, 0.3819], ["N", 0.3333, 0.5, 0.3819], ["N", 0.5, 0.8333, 0.3819], ["N", 0.5, 0.3333, 0.3819], ["N", 0.6667, 0.6667, 0.3819], ["N", 0.8333, 1.0, 0.3819], ["N", 0.6667, 0.1667, 0.3819], ["N", 0.8333, 0.5, 0.3819], ["N", 0.0, 0.8333, 0.3819], ["N", 1.0, 0.3333, 0.3819], ["H", 0.3333, 1.0, 0.359], ["H", 0.1667, 0.1667, 0.359], ["H", 0.3333, 0.5, 0.359], ["H", 0.5, 0.8333, 0.359], ["H", 0.6667, 0.6667, 0.359], ["H", 0.6667, 0.1667, 0.359], ["H", 0.8333, 0.5, 0.359], ["H", 0.0, 0.8333, 0.359], ["H", 1.0, 0.3333, 0.359], ["Ga", 0.9956, 0.4972, 0.999], ["Ga", 0.1661, 0.8347, 0.9985], ["Ga", 0.0019, 0.9999, 0.999], ["Ga", 0.1586, 0.3318, 0.9981], ["Ga", 0.3358, 0.6684, 0.9976], ["Ga", 0.3321, 0.1684, 0.0024], ["Ga", 0.4935, 0.4939, 0.0009], ["Ga", 0.6681, 0.8333, 0.0025], ["Ga", 0.4978, 0.0015, 0.0012], ["Ga", 0.6665, 0.3313, 0.002], ["Ga", 0.8316, 0.6613, 0.0014], ["Ga", 0.8314, 0.168, 0.9979], ["N", 0.1671, 0.6656, 0.012], ["N", 0.3307, 0.9993, 0.0149], ["N", 0.1644, 0.1694, 0.0143], ["N", 0.3288, 0.4997, 0.0131], ["N", 0.4983, 0.8321, 0.0145], ["N", 0.5009, 0.334, 0.0158], ["N", 0.6628, 0.6628, 0.0145], ["N", 0.835, 0.0025, 0.0136], ["N", 0.6664, 0.1647, 0.0149], ["N", 0.8332, 0.4969, 0.0157], ["N", 0.9982, 0.8312, 0.014], ["N", 0.9952, 0.3324, 0.0142], ["Ga", 0.1668, 0.6664, 0.057], ["Ga", 0.3327, 0.9995, 0.0583], ["Ga", 0.1658, 0.1675, 0.0579], ["Ga", 0.332, 0.5, 0.0575], ["Ga", 0.499, 0.8326, 0.0582], ["Ga", 0.5004, 0.3337, 0.0589], ["Ga", 0.6661, 0.6657, 0.0584], ["Ga", 0.8346, 0.0017, 0.0577], ["Ga", 0.6674, 0.1664, 0.0583], ["Ga", 0.8339, 0.4995, 0.0587], ["Ga", 0.0002, 0.8335, 0.0578], ["Ga", 0.9991, 0.3331, 0.0576], ["N", 0.0, 0.5, 0.0726], ["N", 0.1667, 0.8333, 0.0726], ["N", 0.0, 0.0, 0.0726], ["N", 0.1667, 0.3333, 0.0726], ["N", 0.3333, 0.6667, 0.0726], ["N", 0.3333, 0.1667, 0.0726], ["N", 0.5, 0.5, 0.0726], ["N", 0.6667, 0.8333, 0.0726], ["N", 0.5, 0.0, 0.0726], ["N", 0.6667, 0.3333, 0.0726], ["N", 0.8333, 0.6667, 0.0726], ["N", 0.8333, 0.1667, 0.0726], ["Ga", 0.0, 0.5, 0.1165], ["Ga", 0.1667, 0.8333, 0.1165], ["Ga", 0.0, 0.0, 0.1165], ["Ga", 0.1667, 0.3333, 0.1165], ["Ga", 0.3333, 0.6667, 0.1165], ["Ga", 0.3333, 0.1667, 0.1165], ["Ga", 0.5, 0.5, 0.1165], ["Ga", 0.6667, 0.8333, 0.1165], ["Ga", 0.5, 0.0, 0.1165], ["Ga", 0.6667, 0.3333, 0.1165], ["Ga", 0.8333, 0.6667, 0.1165], ["Ga", 0.8333, 0.1667, 0.1165], ["N", 0.1667, 0.6667, 0.1308], ["N", 0.3333, 1.0, 0.1308], ["N", 0.1667, 0.1667, 0.1308], ["N", 0.3333, 0.5, 0.1308], ["N", 0.5, 0.8333, 0.1308], ["N", 0.5, 0.3333, 0.1308], ["N", 0.6667, 0.6667, 0.1308], ["N", 0.8333, 1.0, 0.1308], ["N", 0.6667, 0.1667, 0.1308], ["N", 0.8333, 0.5, 0.1308], ["N", 0.0, 0.8333, 0.1308], ["N", 1.0, 0.3333, 0.1308], ["Ga", 0.1667, 0.6667, 0.1747], ["Ga", 0.3333, 1.0, 0.1747], ["Ga", 0.1667, 0.1667, 0.1747], ["Ga", 0.3333, 0.5, 0.1747], ["Ga", 0.5, 0.8333, 0.1747], ["Ga", 0.5, 0.3333, 0.1747], ["Ga", 0.6667, 0.6667, 0.1747], ["Ga", 0.8333, 1.0, 0.1747], ["Ga", 0.6667, 0.1667, 0.1747], ["Ga", 0.8333, 0.5, 0.1747], ["Ga", 0.0, 0.8333, 0.1747], ["Ga", 1.0, 0.3333, 0.1747], ["N", 0.0, 0.5, 0.1891], ["N", 0.1667, 0.8333, 0.1891], ["N", 0.0, 0.0, 0.1891], ["N", 0.1667, 0.3333, 0.1891], ["N", 0.3333, 0.6667, 0.1891], ["N", 0.3333, 0.1667, 0.1891], ["N", 0.5, 0.5, 0.1891], ["N", 0.6667, 0.8333, 0.1891], ["N", 0.5, 0.0, 0.1891], ["N", 0.6667, 0.3333, 0.1891], ["N", 0.8333, 0.6667, 0.1891], ["N", 0.8333, 0.1667, 0.1891], ["Ga", 0.0, 0.5, 0.233], ["Ga", 0.1667, 0.8333, 0.233], ["Ga", 0.0, 0.0, 0.233], ["Ga", 0.1667, 0.3333, 0.233], ["Ga", 0.3333, 0.6667, 0.233], ["Ga", 0.3333, 0.1667, 0.233], ["Ga", 0.5, 0.5, 0.233], ["Ga", 0.6667, 0.8333, 0.233], ["Ga", 0.5, 0.0, 0.233], ["Ga", 0.6667, 0.3333, 0.233], ["Ga", 0.8333, 0.6667, 0.233], ["Ga", 0.8333, 0.1667, 0.233], ["N", 0.1667, 0.6667, 0.2473], ["N", 0.3333, 1.0, 0.2473], ["N", 0.1667, 0.1667, 0.2473], ["N", 0.3333, 0.5, 0.2473], ["N", 0.5, 0.8333, 0.2473], ["N", 0.5, 0.3333, 0.2473], ["N", 0.6667, 0.6667, 0.2473], ["N", 0.8333, 1.0, 0.2473], ["N", 0.6667, 0.1667, 0.2473], ["N", 0.8333, 0.5, 0.2473], ["N", 0.0, 0.8333, 0.2473], ["N", 1.0, 0.3333, 0.2473], ["H", 0.3333, 1.0, 0.2702], ["H", 0.1667, 0.1667, 0.2702], ["H", 0.3333, 0.5, 0.2702], ["H", 0.5, 0.8333, 0.2702], ["H", 0.6667, 0.6667, 0.2702], ["H", 0.6667, 0.1667, 0.2702], ["H", 0.8333, 0.5, 0.2702], ["H", 0.0, 0.8333, 0.2702], ["H", 1.0, 0.3333, 0.2702], ["O", 0.6646, 0.8284, 0.9605], ["Tm", 0.0257, 0.4436, 0.7506], ["Tm", 0.0479, 0.7783, 0.7634], ["Tm", 0.201, 0.0251, 0.9316], ["Tm", 0.1795, 0.997, 0.6931], ["O", 0.5404, 0.0034, 0.6689], ["O", 0.5207, 0.9814, 0.8239], ["O", 0.6959, 0.2474, 0.8018], ["Tm", 0.9465, 0.7894, 0.8821], ["O", 0.4883, 0.8726, 0.7215], ["O", 0.0239, 0.5315, 0.6713], ["Al", 0.5121, 0.8426, 0.6825], ["O", 0.0154, 0.0041, 0.9582], ["O", 0.2426, 0.5722, 0.732], ["Tm", 0.6375, 0.1463, 0.9245], ["Al", 0.612, 0.5523, 0.7517], ["Al", 0.6158, 0.061, 0.7897], ["O", 0.663, 0.7247, 0.7385], ["O", 0.0143, 0.627, 0.729], ["Tm", 0.1065, 0.2014, 0.8783], ["O", 0.0102, 0.9094, 0.7298], ["O", 0.4726, 0.4675, 0.9586], ["O", 0.8358, 0.1789, 0.9559], ["O", 0.3472, 0.1847, 0.9618], ["O", 0.7149, 0.1345, 0.7544], ["Al", 0.0064, 0.1671, 0.8053], ["O", 0.8328, 0.6837, 0.6724], ["O", 0.1744, 0.8625, 0.8964], ["O", 0.5126, 0.5916, 0.8915], ["O", 0.8223, 0.0306, 0.715], ["O", 0.4546, 0.4636, 0.6739], ["Tm", 0.3883, 0.4327, 0.8017], ["O", 0.356, 0.6949, 0.6706], ["Al", 0.8528, 0.2827, 0.8171], ["O", 0.2746, 0.5253, 0.8195], ["O", 0.9661, 0.5489, 0.7885], ["O", 0.8335, 0.3555, 0.726], ["O", 0.2723, 0.727, 0.8587], ["Tm", 0.6555, 0.6434, 0.9361], ["O", 0.6374, 0.9104, 0.7782], ["Al", 0.5011, 0.3164, 0.9433], ["O", 0.9692, 0.4901, 0.9571], ["Tm", 0.2814, 0.4155, 0.7078], ["Al", 0.7851, 0.3518, 0.8739], ["Al", 0.5283, 0.8556, 0.9453], ["O", 0.6569, 0.4635, 0.7252], ["O", 0.2505, 0.8945, 0.7267], ["O", 0.63, 0.856, 0.8525], ["O", 0.7756, 0.8047, 0.9036], ["Tm", 0.8628, 0.0093, 0.9288], ["O", 0.5106, 0.9925, 0.9604], ["O", 0.0547, 0.0878, 0.8347], ["Tm", 0.7582, 0.8349, 0.8067], ["Tm", 0.4902, 0.3549, 0.8788], ["O", 0.7651, 0.7167, 0.8471], ["O", 0.1679, 0.8339, 0.6679], ["O", 0.4571, 0.0377, 0.7732], ["Al", 0.4265, 0.9891, 0.7347], ["O", 0.1452, 0.3101, 0.6704], ["O", 0.6538, 0.8251, 0.6709], ["O", 0.5383, 0.6656, 0.8002], ["O", 0.4266, 0.4911, 0.7512], ["Al", 0.6601, 0.0307, 0.851], ["Tm", 0.1911, 0.6971, 0.6986], ["Al", 0.2066, 0.8399, 0.8591], ["Tm", 0.4653, 0.7072, 0.7549], ["O", 0.9194, 0.402, 0.8466], ["O", 0.6226, 0.9463, 0.9134], ["O", 0.2738, 0.7728, 0.7964], ["O", 0.1361, 0.3544, 0.9579], ["O", 0.3554, 0.2762, 0.8369], ["O", 0.0418, 0.0105, 0.8986], ["Tm", 0.3044, 0.4801, 0.9274], ["Tm", 0.8485, 0.5174, 0.6954], ["O", 0.1302, 0.491, 0.9114], ["O", 0.6554, 0.3216, 0.9604], ["O", 0.1996, 0.0002, 0.7857], ["O", 0.9246, 0.6305, 0.9111], ["O", 0.5261, 0.1611, 0.7213], ["Tm", 0.1237, 0.1163, 0.7509], ["Tm", 0.7087, 0.1584, 0.7], ["O", 0.9997, 0.019, 0.6732], ["O", 0.916, 0.0377, 0.777], ["O", 0.1735, 0.8443, 0.9575], ["O", 0.9986, 0.3206, 0.7949], ["Al", 0.7809, 0.0216, 0.7529], ["O", 0.8004, 0.6181, 0.9616], ["Tm", 0.49, 0.304, 0.6929], ["O", 0.0652, 0.2632, 0.726], ["Al", 0.8079, 0.486, 0.9368], ["O", 0.6224, 0.4638, 0.7848], ["O", 0.9588, 0.2066, 0.9058], ["O", 0.8635, 0.7408, 0.7877], ["Al", 0.9912, 0.1734, 0.6894], ["O", 0.1895, 0.2344, 0.7913], ["Al", 0.3283, 0.9524, 0.8016], ["Tm", 0.6618, 0.3087, 0.7572], ["O", 0.6942, 0.4279, 0.8576], ["O", 0.2777, 0.9939, 0.8371], ["O", 0.4657, 0.1925, 0.9118], ["Al", 0.9835, 0.3435, 0.9333], ["O", 0.8631, 0.1885, 0.6685], ["O", 0.8239, 0.3567, 0.9128], ["O", 0.6797, 0.1658, 0.8734], ["O", 0.6826, 0.3284, 0.6711], ["Al", 0.6541, 0.7359, 0.874], ["Tm", 0.4253, 0.7456, 0.8281], ["Tm", 0.8141, 0.8315, 0.7012], ["O", 0.6364, 0.4547, 0.9182], ["Al", 0.2204, 0.1148, 0.8196], ["O", 0.3706, 0.6918, 0.9534], ["Tm", 0.126, 0.6768, 0.9255], ["Tm", 0.8064, 0.5662, 0.8185], ["O", 0.2871, 0.2164, 0.7189], ["Tm", 0.1096, 0.5739, 0.8257], ["O", 0.2927, 0.308, 0.9025], ["O", 0.816, 0.1086, 0.8265], ["O", 0.0326, 0.7208, 0.8441], ["O", 0.3449, 0.1408, 0.6658]]}, "definitions": "The barrier for holes is the channel's valence edge less the insulator's, and that for electrons is the insulator's conduction edge less the channel's. By our own rule, the glass's valence edge passes over one filled level for every 20 anions, which in oxides usually puts it 0.2 to 0.7 eV under the highest, and with nitrogen can put it further. Its conduction edge passes over up to as many empty levels that are spread over fewer than ten atoms.", "run_times": ["r²SCAN and HSE06 on the channel's crystal in our DFT code (4 atoms): 11 s on 16 vCPUs (Intel Xeon).", "melt, quench and vibrations of the glass with PET-MAD, 6 runs (105 atoms): 1,740 to 2,199 s each on 4 vCPUs (AMD EPYC).", "r²SCAN relaxation of the glass in our DFT code, 6 runs (105 atoms): 150 to 764 s each on 16 vCPUs (Intel Xeon).", "levels of the glass in our DFT code, once with HSE06 and twice with dielectric-dependent PBE0, 6 runs (105 atoms): 295 to 700 s each on 16 vCPUs (Intel Xeon).", "melt and quench of the insulator on the channel with PET-MAD, 10 runs (287 atoms): 1,107 to 1,743 s each on 16 vCPUs (AMD EPYC, Intel Xeon).", "r²SCAN relaxation of the stack in our DFT code, 10 runs (377 atoms): 542 to 1,659 s each on 16 vCPUs (Intel Xeon)."]}